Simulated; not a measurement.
{"property": "core-level binding energies and their shifts (XPS)", "surface": "dried amorphous SiO₂, with strained, exposed Si and 1.4 free OH per nm²", "species": "Ru(EtCp)(dmpd) ((2,4-dimethylpentadienyl)(ethylcyclopentadienyl)ruthenium), adsorbed whole. 1 of its C is bonded to 1 Si of the surface. Within the adsorbate 1 Ru–H bond formed.", "structure_from": "r²SCAN+rVV10 in our DFT code relaxed it, after a search with a learned potential. It's the lowest structure found in which the adsorbate stays whole, and its reactions, which may lead lower, weren't searched for.", "series": ["Core levels after adsorption of compounds of Ru on dried amorphous SiO₂, with strained, exposed Si and 1.4 free OH per nm², changing the ligands", "Core levels after adsorption of Ru(EtCp)(dmpd) on amorphous SiO₂, changing how the surface is ended"], "slab": "The slab was cut from a glass that the learned potential PET-MAD-S 1.6 quenched from the melt, and that r²SCAN+rVV10 relaxed to zero stress. Its lower part is held, and the cut bonds there are capped with H or OH. That potential chose which silanols to condense, and annealed the top, and r²SCAN+rVV10 then chose among several forms. Here its cell has 58 O, 29 Si, 28 H, Ru and 14 C in all, on 1.45 nm², which makes 0.69 of the added species per nm². This is one patch of 1.5 nm² of one glass, whose sites differ from each other and from other patches'. It has strained small rings, and hollows about 5 Å deep. Its two silanols are a vicinal pair, with no hydrogen bond. One top Si is strongly flattened, and may be unusually reactive. The clean face is metastable, as a rearranged form of a slab of 95 atoms lies about 2.4 eV lower in r²SCAN+rVV10.", "definition": "A binding energy is the energy that takes one electron out of that atom's core shell, with the other electrons relaxed and the nuclei held, as in the main line of an X-ray photoelectron spectrum (XPS). It counts from the clean face's vacuum level, with the substrate's own lines held where they are on the clean face, as spectra are aligned in practice. A measured spectrum counts from the sample's Fermi level, and so lies several eV lower, so it's the distances between the lines here, the substrate's included, that compare with one. A shift is this line less the other, so that a positive one is a higher binding energy. Its initial-state part is the change in the depth of the shell's Kohn–Sham level without a hole, and its final-state part is the rest, which is negative where the hole is better screened. Satellites, multiplets and vibrations are left out.", "method": "Plane-wave PAW DFT in VASP 6.6.1, in r²SCAN, HSE06 and PBEsol, all on that one structure, with a cutoff of 450 eV, real-space projectors, Gaussian smearing of 0.05 eV, the Γ point, and the Coulomb kernel cut off across the vacuum. The PAW files are O, Si_GW, H, Ru and C. Each energy is the difference of two self-consistent total energies, with and without the hole (ΔSCF). The hole is spherical and has no spin, and the rest of the core is frozen. The runs have no spin. The electron leaves the slab. Our own classical correction turns the thin slab, with a hole in every cell, into a thick solid with one hole. It treats the hole as a charge in a layered dielectric (after Komsa and Pasquarello, Phys. Rev. Lett. 110, 095505, 2013), whose permittivity is the slab's own answer to a field in r²SCAN. With a hole the bands' fillings are held, with few or no empty bands, so VASP's warnings of too few bands and of their order are expected. The energy is minimised until a step gains under 3 meV, or for at most 16 steps (twice, if those still gain over 30), in PBEsol from the ground state's orbitals, and then in each other functional from the last one's. That aims at the state which grows out of the ground state, though where the hole pulls an empty level down, electrons can drift into it. Charges are Bader's, from critic2, and count the hole's own. They're only a rough guide to a shift, since a hole makes its atom's basin swell, and the border between two atoms of one element moves easily. So a species' gain of Bader electrons overstates what the hole draws from the slab, most of all where its atom is bonded to the surface. A bond here is a distance within about 0.4 Å of the sum of two covalent radii.", "scale": "The calculation gives only differences, so each functional is made to match one measured line of each element, which no shift depends on: Ru 3d5/2 at 280 eV from the Fermi level in ruthenium (as given by the X-Ray Data Booklet), with HSE06 made to match r²SCAN on RuCp2 gas instead; C 1s at 290.84 eV in CH4 gas (as given by Wang and Chong, 2025); Si 2p3/2 at 107.1 eV in SiH4 gas (our estimate from the 107.3 eV that Ozaki et al., 2016 give for Si 2p, which we take for the doublet's centre); O 1s at 539.9 eV in H2O gas (as given by Ozaki et al., 2016). ", "known_errors": "Our lab check was on OH, water and small molecules on oxides, half of them on TiO₂. r²SCAN missed 14 measured shifts between two lines of one element in one sample by 0.30 eV on average, or 11% of their mean size (HSE06 by 0.31 eV and PBEsol by 0.29 eV), and by 1.1 at most, and had the right sign in 14 of the 14 of 0.2 eV or more. It missed 4 distances between lines of unlike elements by 0.34 eV on average, or 0.16% (HSE06 by 0.26 eV and PBEsol by 0.53 eV), and by 0.5 at most. That met our own marks. It had no case like this one, with such a species on this sort of substrate, so these values' errors may be larger. A transition metal's own line in a compound is less sure: r²SCAN missed 6 measured shifts of Ti, Cr, Fe and Co between gases by 0.45 eV on average, or 18% (HSE06 by 0.30 eV). The scale of Ru is set in a metallic crystal, and carries over to other materials less well. On such scales r²SCAN's binding energies of gases were off from measurements by -0.1 to +0.1 eV for Sn, -1.2 to -0.3 eV for Ti, -1.1 to -0.3 eV for Cr, +0.3 to +0.4 eV for Fe and +0.2 to +0.9 eV for Co (at most 0.3%), and no other element was tested. A distance between such a line and another element's has that error too, and shifts between like compounds should be surer. On the molecules by which we chose the PAW files, r²SCAN's shifts differed on average from those of all-electron PySCF, whose whole core relaxes, by 0.34 eV for Ru (5%; 3 molecules; 0.07 eV in the final-state part alone), 0.05 eV for C (1%; 10 molecules; 0.03 eV in the final-state part alone), 0.18 eV for Si (7%; 6 molecules; 0.11 eV in the final-state part alone) and 0.03 eV for O (2%; 8 molecules; 0.05 eV in the final-state part alone). In tests on a few insulators and semiconductors, a line moved by 0.03 eV on average and 0.16 at most with the holes twice as far apart, at the same coverage (21 holes, in PBEsol); by 0.03 eV on average and 0.10 at most with a thicker slab (9 holes, in PBEsol); by 0.01 eV on average and 0.08 at most with a finer k-mesh (15 holes, in PBEsol); by 0.03 eV on average and 0.13 at most with a cutoff of 600 eV and exact projectors (9 holes, in r²SCAN). Between our thin slabs of one compound, the distance of the substrate's own lines from each other varies by up to about 0.4 eV (0.7 in SrTiO₃). No shift of a surface species from a free molecule was checked against measurements, and such a one also has the error of the face's vacuum level. The lines are for this coverage, and include the field of the species in the other cells. In three PBEsol tests outside metals, a quarter of the coverage moved a line by 0.14 to 0.37 eV, or 14 to 27% of the species' change to the vacuum level. A line also depends on its structure: bonds 0.02 Å shorter moved one molecule's Hf 4f by 0.22 eV.", "substrate": {"about": "Its own lines are of a hole on one atom near the clean slab's middle, which is only 5 Å under its outermost atoms, moved by their initial-state shifts to the mean of that element's atoms there.", "binding_energy_eV": {"Si 2p3/2": {"r²SCAN": 108.81, "HSE06": 108.85, "PBEsol": 108.57}, "O 1s": {"r²SCAN": 538.17, "HSE06": 538.16, "PBEsol": 538.18}}, "standard_deviation_of_those_atoms'_levels_in_r²SCAN_eV": {"Si": 0.18, "O": 0.16}, "electronic_permittivity_in_the_slab's_middle_in_r²SCAN": 2.3, "change_of_the_vacuum_level_from_the_clean_face's_in_r²SCAN_eV": -1.99}, "lines": [{"line": "Ru 3d5/2", "atom": "Ru1", "which_is": "Ru in Ru(EtCp)(dmpd), bonded to H and 10 C", "atoms_like_it_with_itself": 1, "bond_lengths_ang": {"H": [1.91], "C": "2.15 to 2.32"}, "height_over_the_clean_face's_outermost_heavy_atom_ang": 2.4, "binding_energy_eV": {"r²SCAN": 287.58, "HSE06": 287.66, "PBEsol": 287.41}, "shifts": [{"from": "free Ru(EtCp)(dmpd)'s Ru bonded to 10 C", "eV": {"r²SCAN": 1.97, "HSE06": 2.04, "PBEsol": 1.87}, "initial-state_part_in_r²SCAN_eV": 2.62, "final-state_part_in_r²SCAN_eV": -0.65}], "in_r²SCAN": {"bader_charge_without_and_with_the_hole_e": [0.66, 0.39], "species'_gain_of_bader_electrons_with_the_hole": 0.11, "correction_for_the_hole's_images_already_included_eV": 2.54}}, {"line": "C 1s", "atom": "C2", "which_is": "C in Ru(EtCp)(dmpd), bonded to 2 H, C and Ru, and to Si of the surface", "atoms_like_it_with_itself": 1, "bond_lengths_ang": {"H": [1.09, 1.15], "C": [1.46], "Ru": [2.32], "surface Si": [1.96]}, "height_over_the_clean_face's_outermost_heavy_atom_ang": 0.3, "binding_energy_eV": {"r²SCAN": 290.89, "HSE06": 290.99, "PBEsol": 290.96}, "shifts": [{"from": "free Ru(EtCp)(dmpd)'s C bonded to 2 H, C and Ru", "eV": {"r²SCAN": 1.86, "HSE06": 1.92, "PBEsol": 1.78}, "initial-state_part_in_r²SCAN_eV": 2.34, "final-state_part_in_r²SCAN_eV": -0.48}], "in_r²SCAN": {"bader_charge_without_and_with_the_hole_e": [-0.53, -1.33], "species'_gain_of_bader_electrons_with_the_hole": 0.15, "correction_for_the_hole's_images_already_included_eV": 2.47}}, {"line": "C 1s", "atom": "C3", "which_is": "C in Ru(EtCp)(dmpd), bonded to 3 C and Ru", "atoms_like_it_with_itself": 3, "bond_lengths_ang": {"C": [1.42, 1.43, 1.5], "Ru": [2.24]}, "height_over_the_clean_face's_outermost_heavy_atom_ang": 4.1, "binding_energy_eV": {"r²SCAN": 291.94, "HSE06": 292.09, "PBEsol": 292.01}, "shifts": [{"from": "free Ru(EtCp)(dmpd)'s C bonded to 3 C and Ru (the mean of 3 such atoms, at 290.18 eV in r²SCAN, which lie from 290.13 to 290.21)", "eV": {"r²SCAN": 1.76, "HSE06": 1.81, "PBEsol": 1.68}, "initial-state_part_in_r²SCAN_eV": 2.41, "final-state_part_in_r²SCAN_eV": -0.65}], "in_r²SCAN": {"bader_charge_without_and_with_the_hole_e": [-0.07, -1.19], "species'_gain_of_bader_electrons_with_the_hole": 0.1, "range_of_the_like_atoms'_initial-state_shifts_from_this_one_eV": [-0.25, 0.06], "correction_for_the_hole's_images_already_included_eV": 2.6}}, {"line": "C 1s", "atom": "C4", "which_is": "C in Ru(EtCp)(dmpd), bonded to H, 2 C and Ru", "atoms_like_it_with_itself": 5, "bond_lengths_ang": {"H": [1.08], "C": [1.42, 1.44], "Ru": [2.19]}, "height_over_the_clean_face's_outermost_heavy_atom_ang": 3.8, "binding_energy_eV": {"r²SCAN": 291.81, "HSE06": 291.94, "PBEsol": 291.85}, "shifts": [{"from": "free Ru(EtCp)(dmpd)'s C bonded to H, 2 C and Ru (the one at 289.82 eV in r²SCAN, 1.42, 1.43 and 2.20 Å from its heavy neighbours)", "eV": {"r²SCAN": 1.99, "HSE06": 2.04, "PBEsol": 1.9}, "initial-state_part_in_r²SCAN_eV": 2.5, "final-state_part_in_r²SCAN_eV": -0.51}], "in_r²SCAN": {"bader_charge_without_and_with_the_hole_e": [-0.13, -1.23], "species'_gain_of_bader_electrons_with_the_hole": 0.09, "range_of_the_like_atoms'_initial-state_shifts_from_this_one_eV": [-0.23, 0.08], "correction_for_the_hole's_images_already_included_eV": 2.6}}, {"line": "C 1s", "atom": "C5", "which_is": "C in Ru(EtCp)(dmpd), bonded to 2 H, C and Ru", "atoms_like_it_with_itself": 1, "bond_lengths_ang": {"H": [1.08, 1.09], "C": [1.41], "Ru": [2.21]}, "height_over_the_clean_face's_outermost_heavy_atom_ang": 1.2, "binding_energy_eV": {"r²SCAN": 290.4, "HSE06": 290.51, "PBEsol": 290.45}, "shifts": [{"from": "free Ru(EtCp)(dmpd)'s C bonded to 2 H, C and Ru", "eV": {"r²SCAN": 1.37, "HSE06": 1.44, "PBEsol": 1.28}, "initial-state_part_in_r²SCAN_eV": 2.09, "final-state_part_in_r²SCAN_eV": -0.72}], "in_r²SCAN": {"bader_charge_without_and_with_the_hole_e": [-0.12, -1.2], "species'_gain_of_bader_electrons_with_the_hole": 0.09, "correction_for_the_hole's_images_already_included_eV": 2.51}}, {"line": "C 1s", "atom": "C6", "which_is": "C in Ru(EtCp)(dmpd), bonded to 3 H and C", "atoms_like_it_with_itself": 3, "bond_lengths_ang": {"H": [1.09, 1.09, 1.1], "C": [1.5]}, "height_over_the_clean_face's_outermost_heavy_atom_ang": 0.4, "binding_energy_eV": {"r²SCAN": 291.32, "HSE06": 291.38, "PBEsol": 291.24}, "shifts": [{"from": "free Ru(EtCp)(dmpd)'s C bonded to 3 H and C (the mean of 3 such atoms, at 290.25 eV in r²SCAN)", "eV": {"r²SCAN": 1.06, "HSE06": 1.1, "PBEsol": 0.98}, "initial-state_part_in_r²SCAN_eV": 1.88, "final-state_part_in_r²SCAN_eV": -0.82}], "in_r²SCAN": {"bader_charge_without_and_with_the_hole_e": [0.03, -1.11], "species'_gain_of_bader_electrons_with_the_hole": 0.07, "range_of_the_like_atoms'_initial-state_shifts_from_this_one_eV": [-0.1, 0.17], "correction_for_the_hole's_images_already_included_eV": 2.47}}, {"line": "C 1s", "atom": "C7", "which_is": "C in Ru(EtCp)(dmpd), bonded to 2 H and 2 C", "atoms_like_it_with_itself": 1, "bond_lengths_ang": {"H": [1.09, 1.1], "C": [1.5, 1.52]}, "height_over_the_clean_face's_outermost_heavy_atom_ang": 4.1, "binding_energy_eV": {"r²SCAN": 292.24, "HSE06": 292.31, "PBEsol": 292.2}, "shifts": [{"from": "free Ru(EtCp)(dmpd)'s C bonded to 2 H and 2 C", "eV": {"r²SCAN": 1.74, "HSE06": 1.78, "PBEsol": 1.65}, "initial-state_part_in_r²SCAN_eV": 2.22, "final-state_part_in_r²SCAN_eV": -0.48}], "in_r²SCAN": {"bader_charge_without_and_with_the_hole_e": [0.11, -1.08], "species'_gain_of_bader_electrons_with_the_hole": 0.07, "correction_for_the_hole's_images_already_included_eV": 2.66}}, {"line": "Si 2p3/2", "atom": "Si8", "which_is": "surface Si bonded to 4 O, and to C of the species", "atoms_like_it_with_itself": 1, "bond_lengths_ang": {"O": [1.71, 1.74, 1.75, 1.77], "species C": [1.96]}, "height_over_the_clean_face's_outermost_heavy_atom_ang": -1.4, "binding_energy_eV": {"r²SCAN": 108.38, "HSE06": 108.45, "PBEsol": 108.17}, "shifts": [{"from": "the substrate's own line", "eV": {"r²SCAN": -0.43, "HSE06": -0.4, "PBEsol": -0.4}, "initial-state_part_in_r²SCAN_eV": 0.3, "final-state_part_in_r²SCAN_eV": -0.73}], "in_r²SCAN": {"bader_charge_without_and_with_the_hole_e": [3.16, 2.97], "correction_for_the_hole's_images_already_included_eV": 2.37}}], "agreement_of_the_functionals": {"shifts_whose_sign_they_agree_on": 8, "shifts_whose_sign_they_disagree_on": 0, "their_mean_span": "0.13 eV, or 8% of the shifts' mean size"}, "clean_face's_top_atoms'_binding_energies_in_r²SCAN_eV": ["Si bonded to 4 O, 1.1 Å deep: 109.34"], "structure": {"about": "In Å, with z along the outward normal. The atoms with lines are numbered, and the rest of the species and the slab's nearest atoms follow.", "cell_ang": [[12.048, 0.0, 0.0], [-0.184, 12.041, 0.0], [0.0, 0.0, 25.0]], "atoms": ["Ru1 0.00 0.00 0.00", "C2 0.14 1.08 -2.05", "C3 1.11 0.89 1.73", "C4 -0.03 1.67 1.42", "C5 -1.21 -1.41 -1.18", "C6 2.63 0.85 -1.98", "C7 2.53 1.37 1.74", "Si8 -0.69 1.12 -3.83", "C 3.57 0.27 1.59", "C 0.65 -0.43 2.03", "C -0.78 -0.45 1.96", "C -1.21 0.86 1.57", "H -0.02 2.70 1.11", "H 2.65 2.12 0.95", "H 2.70 1.91 2.68", "H 3.38 -0.32 0.69", "H 3.55 -0.41 2.44", "H 4.57 0.69 1.52", "H 1.27 -1.28 2.28", "H -1.41 -1.30 2.14", "H -2.23 1.18 1.44", "C 1.29 0.22 -1.77", "C 1.24 -1.16 -1.43", "C 0.10 -1.93 -1.04", "C 0.32 -3.23 -0.33", "H 0.40 2.12 -1.88", "H -0.84 0.85 -1.49", "H 2.71 1.81 -1.47", "H 2.76 1.05 -3.05", "H 3.45 0.20 -1.67", "H 2.20 -1.61 -1.22", "H 1.35 -3.36 -0.02", "H 0.05 -4.05 -1.00", "H -0.34 -3.30 0.54", "H -1.52 -0.92 -2.09", "H -2.00 -1.98 -0.69", "O 0.31 2.10 -4.81", "O -1.46 2.61 -3.37", "O 0.21 -0.28 -4.38", "O -2.25 0.29 -3.74", "O -0.15 -5.38 -3.17", "O 2.17 -3.68 -2.93", "O 2.43 0.43 -5.80", "O -2.06 1.59 -6.28", "O 4.56 -1.90 -3.39", "Si 1.45 -5.12 -3.37", "O 4.93 0.20 -4.99", "Si -2.81 3.39 -3.70", "Si 0.35 2.82 -6.24", "O -2.51 -4.51 -2.74", "Si 3.30 -2.89 -3.89", "H 1.89 -7.12 -2.55", "Si 1.39 -0.75 -5.38", "Si -3.84 0.66 -3.96", "Si 3.95 0.89 -6.10", "O 2.22 -6.22 -2.45", "O -1.88 -1.04 -6.19", "O 2.35 -1.94 -4.78", "Si -1.73 -5.68 -3.55", "O -4.00 2.23 -3.41"]}, "run_times": ["the ground state of a slab in VASP, in PBEsol and then r²SCAN and then HSE06, with its answer to a field (130 atoms): 1,128 s on 16 vCPUs (AMD EPYC).", "a core hole of a slab in VASP, in PBEsol and then r²SCAN and then HSE06, 8 runs (130 atoms): 628 to 1,163 s each on 16 vCPUs (AMD EPYC, Intel Xeon)."]}